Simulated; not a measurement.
{"formula": "Ba3Rh3Sn", "space_group": "Cmcm", "property": "optical response and colour of a metal", "method": {"name": "r²SCAN", "program": "dft", "known_error": "In our tests on 21 metals, its reflectance near 633 nm missed the measured one by 4 percentage points in the median, but by 19 to 28 in copper, TiN and AuAl₂, and in an earlier test by 38 in VN."}, "notes": ["The spectrum is that of independent particles, without local fields or spin–orbit coupling. The free electrons' damping isn't calculated, but taken as 0.1 eV. The transitions between bands are smeared by 0.1 eV, and their lifetimes, which would smooth peaks and dips, are left out.", "A reflectance is a flat surface's at normal incidence, and the colour is that of its mirror reflection in daylight. They and ε are means over polarisations. The film is free-standing and has that mean ε, and the sunlight is AM1.5G. The sphere is far smaller than the wavelength, and a value for a range is a mean over photon energy.", "The lowest plasmon is taken as the first energy at which ε₁ rises through zero with an ε₂ under 2, or under 5 if that zero is sharp. The strongest peak of energy loss can lie far higher. Over 8 eV ε₁ often grazes zero, so the plasmon can be many eV wide, and another zero could have counted. Its energy hasn't been tested against measurement."], "structure": {"cell": {"a": 4.493, "b": 11.769, "c": 14.553}, "sites": [["Ba", "4c", 0, 0.0034, 0.25], ["Ba", "8f", 0, 0.278, 0.6098], ["Rh", "4c", 0, 0.3252, 0.25], ["Rh", "8f", 0, 0.4372, 0.0868], ["Sn", "4a", 0, 0, 0]], "relaxed_in": "r²SCAN", "starting_structure": "a calculated one from the Alexandria database"}, "values": {"unscreened_plasma_energy_of_free_electrons_eV": 2.5, "least_unscreened_plasma_energy_over_polarisations_eV": 1.0, "polarisation_of_plasmon_and_onset": "along a", "lowest_plasmon_eV": 10.56, "interband_onset_eV": null, "reflectance_percent": {"450 nm": 48, "550 nm": 50, "633 nm": 49, "650 nm": 50}, "permittivity_at_633_nm": {"ε1": 1.6, "ε2": 16}, "interband_ε2": {"0.5 eV": 37, "0.75 eV": 31, "1 eV": 22, "1.25 eV": 21, "1.5 eV": 22, "2 eV": 16, "3 eV": 12, "5 eV": 3.8}, "colour_CIELAB": {"L*": 76, "a*": 0, "b*": 1, "C*": 1}, "sunlight_absorbed_by_an_opaque_piece_percent": 47, "daylight_through_a_10_nm_film_percent": 28, "width_of_hyperbolic_range_eV": 0.0, "absorption_of_a_small_sphere_in_water_um2_per_um3": {"400 to 700 nm": 17, "700 to 1350 nm": 5.8}, "mean_interband_ε2_from_800_to_2500_nm": 26}, "ground_state": {"method": "r²SCAN", "program": "dft", "energy_above_hull_meV_per_atom": 15, "magnetic_order": "none"}, "notes_on_the_results": {"notes": ["The free electrons' plasma energy is 2.50 eV (3.7 along a, 1.0 along b and 1.9 along c). The plasmon is given for light polarised along a, where the crystal conducts best. That polarisation's ε₁ first rises through zero at 1.62 eV, but with an ε₂ of 14 that is too damped to count as a plasmon. The lowest zero that is sharp, or has little loss, is the plasmon at 10.56 eV.", "For light polarised along a, the ε₂ of the transitions between bands is already over 1 at 0.3 eV, the lowest energy that is looked at, so no onset is given. A clear window, in which it stays under 1 just above the plasmon, is looked for only where the plasmon lies under 5 eV.", "At 633 nm, by axis, ε is 0.45 + 15i along a, 5.3 + 17i along b and −1.1 + 17i along c. Depending on the polarisation, it reflects 49% along a, 46% along b and 52% along c, a contrast of 5 points by the unrounded values.", "The absorption of a small sphere of it in water has no strong, clear peak between 0.5 and 5 eV, but rises to 105 μm² per μm³ by 5 eV. The sphere's plasmon needs ε₁ near −3.5 and a small ε₂.", "From 0.3 eV, the lowest energy that is looked at, to 3.27 eV, ε₁ is negative for one polarisation and positive for another, and that is the widest of several such stretches. But to count as hyperbolic it has to be larger in size than ε₂ in both, and no such range is 0.05 eV wide. Within that stretch it comes nearest at 0.52 eV, where ε is −63 + 62i along a, 25 + 25i along b and 25 + 32i along c."]}, "run_times": {"this_property": ["r²SCAN single point with independent-particle optics (14 atoms, 160 k-points, 40-point k-mesh for the optics, 261 bands, k·p interpolation between the k-points): 4.1 min on 4 vCPUs (AMD EPYC)."]}}